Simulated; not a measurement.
{"formula": "K3MgBr6", "space_group": "Cmc2_1", "property": "plasma frequency and Fermi velocity", "method": {"name": "r²SCAN+rVV10", "program": "The DFT code and BoltzTraP2 26.3.1", "known_error": "In our tests on 28 metals, its plasma frequencies missed the measured ones by 13% in the median and were mostly too high, most of all in the magnets Fe and FeSn, at 1.7 and 2.6 times the measured."}, "notes": ["BoltzTraP2 interpolated the bands from 2652 irreducible k-points. The sums over the Fermi surface are at 300 K, without spin–orbit coupling. The plasma frequency is Drude's, unscreened. All electrons are taken to have one mean free path λ, which isn't calculated. Correlations that make electrons heavier are left out."], "caution": "Some of these results are doubtful; see the notes after them.", "structure": {"cell": {"a": 13.518, "b": 17.399, "c": 6.148}, "sites": [["K", "4a", 0, 0.1196, 0], ["K", "8b", 0.1806, 0.388, 0.0316], ["Mg", "4a", 0, 0.2959, 0.5995], ["Br", "4a", 0, 0.2887, 0.1997], ["Br", "4a", 0, 0.4353, 0.6913], ["Br", "8b", 0.1542, 0.2308, 0.7204], ["Br", "8b", 0.1573, 0.0036, 0.269]], "relaxed_in": "r²SCAN+rVV10", "starting_structure": "a calculated one from the Alexandria database"}, "values": {"plasma_frequency_eV": 2.06, "rms_fermi_velocity_1e5_m_per_s": 9.91, "resistivity_times_mean_free_path_1e-16_ohm_m2": 114, "lowest_plasma_frequency_eV": 0.0, "highest_plasma_frequency_eV": 3.57, "resistivity_times_mean_free_path_along_best_axis_1e-16_ohm_m2": 38.0, "resistivity_times_mean_free_path_along_worst_axis_1e-16_ohm_m2": null}, "ground_state": {"method": "r²SCAN+rVV10", "program": "dft", "energy_above_hull_meV_per_atom": 95, "magnetic_order": "none"}, "notes_on_the_results": {"notes": ["The plasma frequency is 0.00 eV in the ab plane and 3.57 along c, with a root mean square of 2.06. On their own k-mesh, these sums have 0.060 states per eV and atom at the Fermi level.", "The resistivity times λ is over 100000 × 10⁻¹⁶ Ω m² in the ab plane and 38.0 along c, with a harmonic mean of 114. A product of over 999 isn't given as a value, since it is only rough, and the k-mesh's noise can make it far too low.", "A plasma frequency under 0.2 eV may be mostly the k-mesh's noise.", "Its free electrons move almost only along one direction. Such a metal often opens a gap by a Peierls distortion, which needs a larger cell or less symmetry than the relaxation allows.", "The remaining notes are on the crystal's structure and ground state.", "In our runs, under 1% of the halogen-rich crystals that began from a measured structure were metals without moments. So the real crystal may distort, split its valences or take moments, and have a gap, though HSE06 seldom opened one in such a metal's own structure."]}, "run_times": {"this_property": ["r²SCAN+rVV10 single point with band energies, 13 runs (20 atoms, 72 k-points): from 33 s (bands at 27 k-points) to 4.4 min (bands at 144 k-points) on 16 vCPUs (Intel Xeon), summing to 31 min.", "BoltzTraP2, band interpolation and Boltzmann transport, 6 runs (20 atoms, 4 bands): from 3 s (60 irreducible k-points) to 42 s (2,652 irreducible k-points) on 4 vCPUs (AMD EPYC), summing to 62 s.", "Together these used 8.2 vCPU-hours."]}}